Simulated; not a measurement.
{"formula": "Ti3O", "space_group": "Cmmm", "property": "Bader charges", "method": {"name": "r²SCAN, with Bader's analysis of the density", "program": "our DFT code", "known_error": "In our tests on over 100 crystals, our DFT code's and VASP's mean charges of an element differed by 0.01 e in the median, and by about 0.3 e at most, in perchlorates, where our DFT code's match a calculation with all the electrons."}, "notes": ["Sites are numbered by element in the order of the structure's list, and are given only where an element's atoms differ by 0.05 e or more.", "A Bader charge is not an oxidation state: in a salt it's usually smaller, and in an alloy it also counts how the atoms share the space.", "Our own script averages the atoms' charges, and gives any maximum of the density on a bond between two like atoms of a non-metal or metalloid to those atoms.", "Electrons between the atoms, as in an electride, count as an atom's unless the density has a maximum there."], "values": {"mean_charges_e": {"Ti": 0.5, "O": -1.49}, "charges_of_unlike_sites_e": {"Ti1": 0.83, "Ti2": 0.33}, "mean_basin_volumes_Å3": {"Ti": 14.5, "O": 9.8}}, "structure": {"cell": {"a": 4.446, "b": 8.257, "c": 2.909}, "sites": [["Ti", "2a", 0, 0, 0], ["Ti", "4j", 0, 0.3267, 0.5], ["O", "2b", 0.5, 0, 0]], "relaxed_in": "r²SCAN", "starting_structure": "a calculated one from the Open Quantum Materials Database"}, "ground_state": {"method": "r²SCAN", "program": "our DFT code", "energy_above_hull_meV_per_atom": 0, "magnetic_order": "none"}, "run_times": {"this_property": ["Our DFT code, r²SCAN single point with Bader charges (4 atoms, 3,840 k-points): 32 s on 4 vCPUs (AMD EPYC)."]}}